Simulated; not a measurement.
{"formula": "Sr2Au3Sn6", "space_group": "P-62m", "property": "relaxed structure and formation energy", "method": {"name": "r²SCAN", "program": "dft", "known_error": "On alloys and other crystals with few anions or none in our tests, it missed measured formation enthalpies by 0.05 eV per atom and volumes by 1.5% on average. Its competing phases and elements may have used any of our builds. Put on one zero, their energies agreed within 0.13 meV per atom in nine of ten, but about one magnetic run in fifty ended in another state."}, "notes": ["A learned potential took the relaxation's first steps, and DFT finished it. No distortion of lower symmetry was looked for, except any that an order of spins or orbitals brings, so the crystal may be unstable against one.", "The values with spin–orbit coupling rest on a further run, with no atom moved. All the others leave it out.", "The hull is built from a list of measured and predicted phases of these elements, in the same method. Most of those were relaxed by a learned potential and then loosely by DFT, which in a few left the potential's cell as it was.", "In our tests the cohesive energies of 22 transition metals missed by 0.4 eV per atom on average, and a compound carries its elements' errors in proportion.", "The states at the Fermi level are averaged over about 0.1 eV.", "A label such as Sn1 counts that element's sites, in the structure's order.", "The formation energy is relative to fcc Sr (ferromagnetic in r²SCAN, unlike the real metal; the moments lower that metal by about 8 meV per Sr atom), fcc Au and grey Sn.", "Our list of phases has no other structure of this formula, so none was compared.", "r²SCAN puts grey tin, the reference for Sn, about 0.1 eV per atom too far below white tin, the metal (against the real difference in Mehl et al., arXiv:2010.07168). So a metal's formation energy can be about 0.1 eV too high for each Sn atom, as our fit to measured intermetallics also finds, with a wide scatter. That changes its energy above the hull only where elemental Sn is a competing phase."], "values": {"formation_energy_eV_per_atom": -0.411, "energy_above_hull_meV_per_atom": 77, "cohesive_energy_eV_per_atom": 3.45, "band_gap_eV": 0.0, "states_at_fermi_level_per_eV_per_atom": 0.35, "unenhanced_sommerfeld_coefficient_mJ_per_K2_per_mol_of_atoms": 0.83, "density_g_per_cm3": 8.25, "volume_Å3_per_atom": 27.05, "magnetic_order": "none", "formation_energy_with_spin_orbit_eV_per_atom": -0.42, "band_gap_with_spin_orbit_eV": 0.0, "states_at_fermi_level_with_spin_orbit_per_eV_per_atom": 0.35, "dimensions_of_bonding": 3, "is_polar": false, "nearest_neighbours_Å": {"Au–Sn": 2.69, "Sr–Sn": 3.48}, "neighbours": {"Sr": "9 Sn (3 at 3.48 and 6 at 3.74 Å) and 6 Au at 3.63 Å", "Au": "5 Sn (1 at 2.69, 2 at 2.74 and 2 at 2.89 Å) and 4 Sr at 3.63 Å", "Sn1": "2 Au at 2.74 Å, 6 Sn (2 at 3.01 and 4 at 3.39 Å) and 2 Sr at 3.48 Å", "Sn2": "3 Au (1 at 2.69 and 2 at 2.89 Å), 4 Sn at 3.39 Å and 4 Sr at 3.74 Å"}, "lowest_mixture_of_other_formulas": [{"formula": "SrAu2Sn2", "space_group": "P4/nmm", "share_of_atoms": 0.455, "formation_energy_eV_per_atom": -0.585, "structure_is_from": "the Materials Project"}, {"formula": "SrAuSn", "space_group": "Pnma", "share_of_atoms": 0.273, "formation_energy_eV_per_atom": -0.815, "structure_is_from": "the Materials Project"}, {"formula": "Sn", "share_of_atoms": 0.273}], "energy_above_that_mixture_meV_per_atom": 77}, "structure": {"cell": {"a": 8.435, "c": 4.829}, "sites": [["Sr", "2c", "1/3", "2/3", 0], ["Au", "3g", 0.3593, 0, 0.5], ["Sn", "3f", 0.2059, 0, 0], ["Sn", "3g", 0.6777, 0, 0.5]], "relaxed_in": "r²SCAN", "before_relaxation": {"source": "a calculated one from the Alexandria database", "space_group": "P-62m", "cell": {"a": 8.518, "c": 4.867}, "sites": [["Sr", "2c", "1/3", "2/3", 0], ["Au", "3g", 0.3645, 0, 0.5], ["Sn", "3f", 0.2066, 0, 0], ["Sn", "3g", 0.6828, 0, 0.5]]}}, "notes_on_the_results": {"notes": ["No moments survive from a start with parallel spins."]}, "run_times": {"relaxation_and_ground_state": ["The learned potential PET-MAD, first guess at the structure, which DFT may not use (11 atoms): 15 s on 4 vCPUs (AMD EPYC).", "r²SCAN single point, 4 runs (11 atoms): from 20 s (45 k-points, spin-polarised) to 40 s (360 k-points) on 4 vCPUs (AMD EPYC), summing to 1.9 min.", "r²SCAN relaxation (11 atoms, 200 k-points, 5 steps): 19 s on 16 vCPUs (AMD EPYC).", "r²SCAN single point with band energies (11 atoms, 200 k-points, bands at 88 k-points): 21 s on 16 vCPUs (AMD EPYC).", "r²SCAN single point with density of states (11 atoms, 96 k-points, 768-point k-mesh for the density of states): 36 s on 4 vCPUs (AMD EPYC).", "r²SCAN+SOC single point with density of states (11 atoms, 96 k-points, 768-point k-mesh for the density of states): 43 s on 16 vCPUs (AMD EPYC).", "Together these used 33 vCPU-minutes."]}}